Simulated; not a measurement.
{"what": "the O 1s XPS line, atom by atom", "series": ["the O 1s line in this stack, by the atom's bonds and depth, with typical atoms of the commonest and the most unlike bondings", "the O 1s line of a film, from that of the amorphous SiO₂ beside it, by the film", "the O 1s line of O in each bonding at an interface, from that of the amorphous SiO₂ there, by the stack"], "stack": "HfO₂/nitrided SiO₂ on Si(001)", "model": "The clean cell has 291 atoms and is 10.9 × 10.9 Å in the plane. It repeats 16 Å of Si, 6 Å of amorphous SiO₂, 11 Å of amorphous HfO₂ and 6 Å of amorphous SiO₂, with no vacuum. The cell is a periodic stack of 16 Å of Si(001), at its own r²SCAN lattice in the plane, and 11 Å of amorphous HfO₂, of about 9.5 g/cm³, with 6 Å of amorphous SiO₂ between them on each side. Each SiO₂ layer was melted with four N atoms (3.4×10¹⁴ cm⁻²) among its 14 Si, and all ended within about 2 Å of the HfO₂, bonded to both Si and Hf. The band edges are taken as the pure oxides'. The channel's two faces have 24 Si–O and 4 Si–H bonds, and 2 Si–Si between their own atoms. The film has just enough oxygen to close every shell. The learned potentials NEP89 and PET-MAD melted the film and cooled it over about 160 ps, with restraints that kept the faces' chosen bonds, the layers and a small dipole, and kept it from crystallising. It was chosen from several such quenches for a clean gap and a weak field in the channel, in r²SCAN. r²SCAN made and undid 72 defects in it, to let it settle, and relaxed its atoms and its period. A real interface has many local structures, and this is only one model.", "method": "XPS binding energies by ΔSCF in VASP 6.6.1, with plane waves to 420 eV and PAW potentials, in the screened hybrid HSE06, the meta-GGA r²SCAN and the GGA PBEsol, each self-consistent. A binding energy is the total energy with one core electron taken from one atom, less the ground state's, with the atoms held. The valence electrons relax about the hole. The hole is spherical and has no spin, and the other core electrons are frozen, so there are no multiplets, spin–orbit splittings, satellites or widths. The structures were relaxed beforehand in our DFT code's HSE06. The runs have the one k-point (¼, ¼, ¼). The electron leaves the cell, and the hole's periodic images are removed by this study's own solution of Komsa and Pasquarello's model, with the layers' calculated optical permittivities. That leaves a lone hole at its nearest interface, with the thick layer on each side going on for ever, and with any layer of under 8.5 Å between them as it is. No layer has free carriers. The PAW files are H, Hf_sv_GW, N, O and Si_GW. VASP's warning from BRMIX comes once, as a charged cell's run starts from neutral atoms' densities, and is harmless there. Where mixing didn't settle, a run went on by direct minimisation, and any error from FEXCP is that first try's.", "known_errors": "Against measurements, this study's HSE06 values (r²SCAN's at metals) were off on average by 0.32 eV (28.4%) in 55 shifts of atoms at interfaces or defects (with the right sign in 50 of the 51 of 0.3 eV or more), 0.33 eV (12.1%) in 16 shifts between layers (with the right sign in 16 of the 16 of 0.3 eV or more) and 0.42 eV (42% of a typical shift of 1 eV) in 38 lines counted from another element's or from a metal's Fermi level. Our marks are 25% with nine right signs in ten for each of the first two groups, and 0.5 eV for the third. By those, the first misses. Without GeO₂'s values, whose miss led us to change Ge's PAW file, the first group was 0.29 eV (26.6%) off, and the first misses. 49 more measured values have no calculated one. A measured peak's assignment to a bonding is itself often inferred, and some were measured on another shell, as Ga's and Ge's 3d. Of the shifts in the first two groups, O's 12 were 0.50 eV (32.1%) off. As a test of the frozen core, HSE06's shifts between gas molecules were set against all-electron ΔSCF in PySCF: O 1s was, on average over 15 shifts, 0.02 eV (1%) off. In r²SCAN, a cell of twice the area moved six shifts in three clean stacks by up to 0.04 eV (4% of a shift of 1 eV), and a 4 × 4 mesh of k-points by up to 0.01. A shift between two layers includes this model's interface dipole. Its error can only be judged from the band offsets, which have the functional's own error too.", "notes": ["A hole and its periodic images can pull an empty level under the filled ones, and the lowest state then has electrons in that level, which sudden photoemission need not put there. Where that happened or was likely, or the run didn't settle, the value is instead that of the state which direct minimisation reaches from the ground state's orbitals, with no empty bands, of which VASP warns. That is so in PBEsol for O140, O263, O231, O177 and O235, and in r²SCAN and PBEsol for O194, O273, O182 and O287.", "No value is given where the far atoms' levels don't move as a lone hole would move them, so that its images can't be removed. That is so in PBEsol for O268 and O248."], "conventions": "A shift is positive where the binding energy is higher, and counts from a layer's mean line in the clean stack: O 1s from that of the amorphous SiO₂ between interfaces 1 and 2. A mean line is that of the layer's regular inner atoms, with their mean initial state and the mean screening of up to three of them. A shift's initial-state part is that of the core's Kohn–Sham level in the ground state, and its final-state part is the rest, which comes from how the hole is screened. Each binding energy is calculated as a difference from the same line in a gas, and put on an absolute scale by the measured O 1s at 539.9 eV in H₂O (as given in Huang, J. Chem. Theory Comput., 20, 7990, 2024). A shift uses no measured value. The valence edge of Si is its bulk's, at the layer's middle in the clean stack, in each functional's own bands, and a crystal's includes spin–orbit coupling. Its distance from this cell's last filled level is our DFT code's, with r²SCAN's for PBEsol. A measurement from the Fermi level is higher by that level's height over the edge. An IAO charge is an atom's charge in our DFT code's intrinsic atomic orbitals, in HSE06, without the hole. Atoms keep their numbers in the clean stack. A depth counts from the plane that divides two layers, which an interface's own atoms can lie on either side of. Interface 1 is the upper (001) face of Si under SiO₂. Interface 2 is the first interface of SiO₂ with HfO₂. Interface 3 is the second interface of SiO₂ with HfO₂. Interface 4 is the lower (001) face of Si under SiO₂.", "mean_lines": [{"line": "O 1s", "layer": "amorphous SiO₂ between interfaces 1 and 2", "inner_atoms": 15, "of_which_a_hole_counts_in_the_mean": 3, "shift_eV": "the zero", "O 1s binding energy from the valence edge of Si, eV": {"HSE06": 531.75, "r²SCAN": 532.05, "PBEsol": 532.21}, "standard_deviation_of_their_initial_state_shifts_in_PBEsol_eV": 0.22, "slope_of_the_layer's_initial_state_shifts_along_z_in_PBEsol_eV_per_nm": -0.08, "part of the line that is screening by the other layers, in the continuum model, eV": -0.54}, {"line": "O 1s", "layer": "amorphous HfO₂", "inner_atoms": 31, "of_which_a_hole_counts_in_the_mean": 3, "shift_eV": {"HSE06": -1.16, "r²SCAN": -1.21, "PBEsol": -1.13}, "O 1s binding energy from the valence edge of Si, eV": {"HSE06": 530.59, "r²SCAN": 530.84, "PBEsol": 531.08}, "standard_deviation_of_their_initial_state_shifts_in_PBEsol_eV": 0.3, "slope_of_the_layer's_initial_state_shifts_along_z_in_PBEsol_eV_per_nm": 0.18, "part of the line that is screening by the other layers, in the continuum model, eV": 0.01}, {"line": "O 1s", "layer": "amorphous SiO₂ between interfaces 3 and 4", "inner_atoms": 15, "of_which_a_hole_counts_in_the_mean": 3, "shift_eV": {"HSE06": 0.31, "r²SCAN": 0.31, "PBEsol": 0.29}, "O 1s binding energy from the valence edge of Si, eV": {"HSE06": 532.06, "r²SCAN": 532.36, "PBEsol": 532.5}, "standard_deviation_of_their_initial_state_shifts_in_PBEsol_eV": 0.26, "slope_of_the_layer's_initial_state_shifts_along_z_in_PBEsol_eV_per_nm": 0.25, "part of the line that is screening by the other layers, in the continuum model, eV": -0.55}], "atoms_with_a_hole": [{"atom": "O174", "place": "2.1 Å into the amorphous SiO₂ from interface 1", "bonds_angstrom": {"Si162": 1.62, "Si122": 1.632}, "bond_angles_degrees": [123], "iao_charge": -0.93, "O 1s shift, eV": {"HSE06": -0.26, "r²SCAN": -0.25, "PBEsol": -0.26}, "parts_of_PBEsol's_shift_eV": {"initial_state": -0.22, "final_state": -0.04}}, {"atom": "O132", "place": "2.7 Å into the amorphous SiO₂ from interface 2", "bonds_angstrom": {"Si138": 1.627, "Si212": 1.644}, "bond_angles_degrees": [134], "iao_charge": -0.9, "O 1s shift, eV": {"HSE06": 0.28, "r²SCAN": 0.27, "PBEsol": 0.27}, "parts_of_PBEsol's_shift_eV": {"initial_state": 0.25, "final_state": 0.02}}, {"atom": "O208", "place": "2.3 Å into the amorphous SiO₂ from interface 2", "bonds_angstrom": {"Si145": 1.657, "Si125": 1.68, "Hf250": 2.708}, "bond_angles_degrees": [87, 120, 146], "iao_charge": -0.9, "O 1s shift, eV": {"HSE06": 0.19, "r²SCAN": 0.19, "PBEsol": 0.17}, "parts_of_PBEsol's_shift_eV": {"initial_state": 0.44, "final_state": -0.27}}, {"atom": "O171", "place": "1.8 Å into the amorphous SiO₂ from interface 2", "bonds_angstrom": {"Si267": 1.631, "Hf250": 2.264, "Hf135": 2.302}, "bond_angles_degrees": [86, 116, 150], "iao_charge": -0.87, "O 1s shift, eV": {"HSE06": -0.96, "r²SCAN": -0.98, "PBEsol": -0.92}, "parts_of_PBEsol's_shift_eV": {"initial_state": -0.33, "final_state": -0.59}}, {"atom": "O244", "place": "1.6 Å into the amorphous SiO₂ from interface 2", "bonds_angstrom": {"Si125": 1.62, "Si162": 1.627}, "bond_angles_degrees": [133], "iao_charge": -0.91, "O 1s shift, eV": {"HSE06": 0.04, "r²SCAN": 0.04, "PBEsol": 0.01}, "parts_of_PBEsol's_shift_eV": {"initial_state": -0.01, "final_state": 0.02}}, {"atom": "O183", "place": "1.5 Å into the amorphous HfO₂ from interface 2", "bonds_angstrom": {"Hf239": 1.939, "Hf201": 1.972}, "bond_angles_degrees": [148], "iao_charge": -0.73, "O 1s shift, eV": {"HSE06": -2.02, "r²SCAN": -2.0, "PBEsol": -1.91}, "parts_of_PBEsol's_shift_eV": {"initial_state": -0.78, "final_state": -1.13}}, {"atom": "O268", "place": "2.0 Å into the amorphous HfO₂ from interface 2", "bonds_angstrom": {"Hf149": 2.016, "Hf272": 2.106, "Hf261": 2.191}, "bond_angles_degrees": [102, 102, 145], "iao_charge": -0.79, "O 1s shift, eV": {"HSE06": -1.29, "r²SCAN": -1.33}}, {"atom": "O263", "place": "3.6 Å into the amorphous HfO₂ from interface 2", "bonds_angstrom": {"Hf219": 2.062, "Hf251": 2.136, "Hf225": 2.311, "Hf272": 2.47}, "iao_charge": -0.79, "O 1s shift, eV": {"HSE06": -1.15, "r²SCAN": -1.22, "PBEsol": -1.11}, "parts_of_PBEsol's_shift_eV": {"initial_state": 0.11, "final_state": -1.22}}, {"atom": "O140", "place": "4.5 Å into the amorphous HfO₂ from interface 2", "bonds_angstrom": {"Hf251": 2.045, "Hf272": 2.064, "Hf261": 2.221, "Hf198": 2.255}, "iao_charge": -0.74, "O 1s shift, eV": {"HSE06": -0.94, "r²SCAN": -1.01, "PBEsol": -0.91}, "parts_of_PBEsol's_shift_eV": {"initial_state": 0.16, "final_state": -1.07}}, {"atom": "O248", "place": "5.1 Å into the amorphous HfO₂ from interface 2", "bonds_angstrom": {"Hf233": 1.933, "Hf224": 1.941}, "bond_angles_degrees": [128], "iao_charge": -0.74, "O 1s shift, eV": {"HSE06": -1.88, "r²SCAN": -1.9}}, {"atom": "O231", "place": "4.8 Å into the amorphous HfO₂ from interface 3", "bonds_angstrom": {"Hf133": 2.027, "Hf233": 2.042, "Hf199": 2.065}, "bond_angles_degrees": [104, 108, 110], "iao_charge": -0.73, "O 1s shift, eV": {"HSE06": -1.58, "r²SCAN": -1.63, "PBEsol": -1.51}, "parts_of_PBEsol's_shift_eV": {"initial_state": -0.39, "final_state": -1.12}}, {"atom": "O194", "place": "2.2 Å into the amorphous HfO₂ from interface 3", "bonds_angstrom": {"Hf230": 2.082, "Hf271": 2.111, "Hf205": 2.205, "Hf274": 2.246}, "iao_charge": -0.76, "O 1s shift, eV": {"HSE06": -0.62, "r²SCAN": -0.68, "PBEsol": -0.61}, "parts_of_PBEsol's_shift_eV": {"initial_state": 0.47, "final_state": -1.08}}, {"atom": "O273", "place": "1.0 Å into the amorphous HfO₂ from interface 3", "bonds_angstrom": {"Si180": 1.619, "Hf205": 1.974}, "bond_angles_degrees": [129], "iao_charge": -0.86, "O 1s shift, eV": {"HSE06": -0.74, "r²SCAN": -0.76, "PBEsol": -0.75}, "parts_of_PBEsol's_shift_eV": {"initial_state": -0.26, "final_state": -0.49}}, {"atom": "O177", "place": "1.0 Å into the amorphous HfO₂ from interface 3", "bonds_angstrom": {"Hf192": 1.899, "Hf214": 1.941}, "bond_angles_degrees": [159], "iao_charge": -0.69, "O 1s shift, eV": {"HSE06": -1.62, "r²SCAN": -1.61, "PBEsol": -1.51}, "parts_of_PBEsol's_shift_eV": {"initial_state": -0.43, "final_state": -1.08}}, {"atom": "O235", "place": "0.5 Å into the amorphous HfO₂ from interface 3", "bonds_angstrom": {"Si228": 1.609, "Hf230": 2.168, "Hf214": 2.209}, "bond_angles_degrees": [96, 123, 139], "iao_charge": -0.85, "O 1s shift, eV": {"HSE06": -0.16, "r²SCAN": -0.19, "PBEsol": -0.15}, "parts_of_PBEsol's_shift_eV": {"initial_state": 0.25, "final_state": -0.4}}, {"atom": "O182", "place": "0.2 Å into the amorphous SiO₂ from interface 3", "bonds_angstrom": {"Si170": 1.688, "Si184": 1.752, "Hf205": 2.306}, "bond_angles_degrees": [105, 120, 131], "iao_charge": -0.89, "O 1s shift, eV": {"HSE06": 0.6, "r²SCAN": 0.58, "PBEsol": 0.55}, "parts_of_PBEsol's_shift_eV": {"initial_state": 0.94, "final_state": -0.39}}, {"atom": "O287", "place": "0.2 Å into the amorphous SiO₂ from interface 3", "bonds_angstrom": {"Si144": 1.617, "Hf240": 2.114, "Hf205": 2.307}, "bond_angles_degrees": [102, 118, 135], "iao_charge": -0.86, "O 1s shift, eV": {"HSE06": -0.26, "r²SCAN": -0.29, "PBEsol": -0.27}, "parts_of_PBEsol's_shift_eV": {"initial_state": 0.2, "final_state": -0.47}}, {"atom": "O266", "place": "0.8 Å into the amorphous SiO₂ from interface 3", "bonds_angstrom": {"Si136": 1.604, "Hf269": 1.95}, "bond_angles_degrees": [130], "iao_charge": -0.85, "O 1s shift, eV": {"HSE06": -0.84, "r²SCAN": -0.84, "PBEsol": -0.79}, "parts_of_PBEsol's_shift_eV": {"initial_state": -0.4, "final_state": -0.39}}, {"atom": "O241", "place": "2.7 Å into the amorphous SiO₂ from interface 3", "bonds_angstrom": {"Si234": 1.616, "Si144": 1.621}, "bond_angles_degrees": [127], "iao_charge": -0.9, "O 1s shift, eV": {"HSE06": 0.63, "r²SCAN": 0.62, "PBEsol": 0.59}, "parts_of_PBEsol's_shift_eV": {"initial_state": 0.43, "final_state": 0.16}}, {"atom": "O206", "place": "2.7 Å into the amorphous SiO₂ from interface 3", "bonds_angstrom": {"Si264": 1.651, "Si234": 1.672, "Hf240": 2.494}, "bond_angles_degrees": [89, 128, 130], "iao_charge": -0.9, "O 1s shift, eV": {"HSE06": 1.15, "r²SCAN": 1.13, "PBEsol": 1.07}, "parts_of_PBEsol's_shift_eV": {"initial_state": 1.19, "final_state": -0.12}}, {"atom": "O124", "place": "3.1 Å into the amorphous SiO₂ from interface 4", "bonds_angstrom": {"Si275": 1.613, "Si136": 1.635}, "bond_angles_degrees": [129], "iao_charge": -0.91, "O 1s shift, eV": {"HSE06": 0.16, "r²SCAN": 0.16, "PBEsol": 0.16}, "parts_of_PBEsol's_shift_eV": {"initial_state": 0.02, "final_state": 0.14}}, {"atom": "O289", "place": "1.7 Å into the amorphous SiO₂ from interface 4", "bonds_angstrom": {"Si242": 1.61, "Si275": 1.622}, "bond_angles_degrees": [141], "iao_charge": -0.93, "O 1s shift, eV": {"HSE06": 0.21, "r²SCAN": 0.22, "PBEsol": 0.19}, "parts_of_PBEsol's_shift_eV": {"initial_state": 0.21, "final_state": -0.02}}], "agreement_of_the_functionals_on_those_shifts": {"margin": 0.1, "all methods": {"on_each_atom's_sign": {"agree": 21, "disagree": 0, "too_close_to_tell": 1}, "on_each_pair's_order": {"agree": 216, "disagree": 0, "too_close_to_tell": 15}}, "r²SCAN against HSE06": {"on_each_atom's_sign": {"agree": 21, "disagree": 0, "too_close_to_tell": 1}, "on_each_pair's_order": {"agree": 216, "disagree": 0, "too_close_to_tell": 15}, "mean_difference": -0.0191, "mean_absolute_difference_as_percent_of_the_mean_size": 3.0, "mean_absolute_difference_in_changes_between_atoms_as_percent_of_their_mean_size": 2.9}, "PBEsol against HSE06": {"on_each_atom's_sign": {"agree": 19, "disagree": 0, "too_close_to_tell": 1}, "on_each_pair's_order": {"agree": 177, "disagree": 0, "too_close_to_tell": 13}, "mean_difference": 0.01, "mean_absolute_difference_as_percent_of_the_mean_size": 5.1, "mean_absolute_difference_in_changes_between_atoms_as_percent_of_their_mean_size": 5.8}}, "PBEsol's initial-state shifts of all the O atoms, with no hole": [{"layer": "amorphous SiO₂ between interfaces 1 and 2", "bonded_to": "two Hf and one Si", "atoms": 2, "mean_eV": 0.14, "range_eV": [-0.33, 0.6]}, {"layer": "amorphous SiO₂ between interfaces 1 and 2", "bonded_to": "one Hf and one Si", "atoms": 3, "mean_eV": -0.62, "range_eV": [-0.79, -0.45]}, {"layer": "amorphous SiO₂ between interfaces 1 and 2", "bonded_to": "two Si and one Hf", "atoms": 4, "mean_eV": 0.92, "range_eV": [0.44, 1.45]}, {"layer": "amorphous SiO₂ between interfaces 1 and 2", "bonded_to": "two Si", "atoms": 21, "mean_eV": 0.01, "range_eV": [-0.42, 0.36]}, {"layer": "amorphous HfO₂", "bonded_to": "two Hf", "atoms": 5, "mean_eV": -0.64, "range_eV": [-0.87, -0.43]}, {"layer": "amorphous HfO₂", "bonded_to": "three Hf", "atoms": 33, "mean_eV": -0.06, "range_eV": [-0.62, 0.51]}, {"layer": "amorphous HfO₂", "bonded_to": "four Hf", "atoms": 11, "mean_eV": 0.18, "range_eV": [-0.14, 0.52]}, {"layer": "amorphous HfO₂", "bonded_to": "two Hf and one Si", "atoms": 9, "mean_eV": 0.39, "range_eV": [0.05, 1.12]}, {"layer": "amorphous HfO₂", "bonded_to": "one Hf and one Si", "atoms": 2, "mean_eV": -0.13, "range_eV": [-0.26, -0.01]}, {"layer": "amorphous SiO₂ between interfaces 3 and 4", "bonded_to": "two Hf and one Si", "atoms": 3, "mean_eV": 0.41, "range_eV": [0.2, 0.72]}, {"layer": "amorphous SiO₂ between interfaces 3 and 4", "bonded_to": "one Hf and one Si", "atoms": 3, "mean_eV": -0.4, "range_eV": [-0.59, -0.21]}, {"layer": "amorphous SiO₂ between interfaces 3 and 4", "bonded_to": "two Si and one Hf", "atoms": 2, "mean_eV": 1.06, "range_eV": [0.94, 1.19]}, {"layer": "amorphous SiO₂ between interfaces 3 and 4", "bonded_to": "two Si", "atoms": 24, "mean_eV": 0.18, "range_eV": [-0.27, 0.6]}], "median minutes for one hole on 32 CPUs, with each functional starting from the last one's orbitals": {"PBEsol": 8.9, "r²SCAN": 10.9, "HSE06": 62.8}, "run_times": ["single points of the ground state in VASP, in PBEsol, then r²SCAN, then HSE06 (291 atoms): 6,406 s on 32 vCPUs (AMD EPYC).", "single points with a core hole in VASP, in PBEsol, then r²SCAN, then HSE06, 22 runs (291 atoms): 2,937 to 13,359 s each on 32 vCPUs (AMD EPYC, Intel Xeon).", "single points with a core hole and no empty bands in VASP, from PBEsol's ground state, in PBEsol, 5 runs (291 atoms): 565 to 918 s each on 32 vCPUs (AMD EPYC, Intel Xeon).", "single points with a core hole and no empty bands in VASP, from PBEsol's ground state, in PBEsol, then r²SCAN, 4 runs (291 atoms): 765 to 1,320 s each on 32 vCPUs (AMD EPYC)."]}